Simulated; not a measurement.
{"formula": "Hg(NO3)(OH)", "space_group": "P2_1/c", "property": "band gap under pressure", "method": {"name": "r²SCAN+rVV10, from cells of slightly less and more volume with the shape and atoms relaxed, at 0 K", "program": "dft", "known_error": "In our tests of r²SCAN on nine mostly stiff crystals without moments, the gap's dE/d ln V was on average 1.0 eV from the measured one and its dE/dP 7 meV per GPa, though a soft crystal's error per GPa can be many times that."}, "notes": ["Its molecules, chains or layers are only weakly bound to one another, so the modulus, and any slope per GPa, is rough.", "The slopes leave out spin–orbit coupling, which can change them.", "The remaining notes are on the crystal's structure and ground state.", "The gap in r²SCAN+rVV10 is typically 20 to 30% too narrow, by our tests."], "caution": "Some of these results are doubtful; see the notes after them.", "structure": {"cell": {"a": 6.517, "b": 7.163, "c": 7.621, "beta": 114.42}, "sites": [["Hg", "4e", 0.004, 0.1311, 0.2725], ["N", "4e", 0.4135, 0.159, 0.0811], ["H", "4e", 0.2754, 0.6358, 0.9502], ["O", "4e", 0.1095, 0.6305, 0.9024], ["O", "4e", 0.213, 0.1049, 0.0384], ["O", "4e", 0.4266, 0.5722, 0.2977], ["O", "4e", 0.4434, 0.2005, 0.4961]], "relaxed_in": "r²SCAN+rVV10", "starting_structure": "a calculated one from the Materials Project"}, "values": {"gap_slope_with_pressure_meV_per_GPa": 29.7, "gap_slope_with_log_volume_eV": -1.03, "least_direct_gap_slope_with_log_volume_eV": -1.03, "hydrostatic_bulk_modulus_GPa": 34.6}, "ground_state": {"method": "r²SCAN+rVV10", "program": "dft", "energy_above_hull_meV_per_atom": 0, "band_gap_eV": 2.37, "band_gap_with_spin_orbit_eV": 2.34, "magnetic_order": "none"}, "notes_on_the_results": {"notes": ["With 2% less and more volume (steps of 0.02 in ln V), and the shape and atoms relaxed, the pressure changes by +0.76 and −0.63 GPa, which is a bulk modulus of 34.6 GPa. Each 1% of volume changes a by 0.32%, b by 0.16% and c by 0.73%, and the angles too.", "The r²SCAN+rVV10 gap changes by +22 meV when squeezed and by −19 meV when stretched, so dE/d ln V is −1.03 eV and dE/dP is 29.7 meV per GPa.", "The gap stays direct, so the least direct gap has nearly the same slope.", "In this method a strain lowers the structure's energy, so it is mechanically unstable, and these results are for it with its symmetry kept."]}, "run_times": {"this_property": ["r²SCAN+rVV10 relaxation in a fixed cell, 9 runs (28 atoms, 120 k-points): from 11 s (1 step) to 29 s (6 steps) on 16 vCPUs (AMD EPYC), summing to 3.3 min.", "r²SCAN+rVV10 single point with band energies, 3 runs (28 atoms, 36 k-points): from 7 s (bands at 22 k-points) to 9 s (bands at 49 k-points) on 16 vCPUs (AMD EPYC), summing to 25 s.", "Together these used 59 vCPU-minutes."]}}